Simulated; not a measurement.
{"series": "The size of Ge on a site in metals", "what_changes": "the host", "about": "These values are gathered from the members' own records, and the series may have further members that aren't given here. A pair of members is compared in the methods that have both. The methods disagree on it if two put it in opposite orders, each by more than any stated margin, and it's otherwise too close to tell if one is within that margin. Signs are counted likewise. A percentage is null where the mean size is within the margin. Agreement between methods doesn't show that they're right.", "quantities": [{"quantity": "the relaxation volume, in Å³", "methods_and_checks": ["Plane-wave PAW DFT, from supercells' stresses, with each method on its own lattice. On about 4×4×4 k-points the main method (PBEsol, or RPBE in Fe, Co and Ni) missed 63 measured volumes of solutes and vacancies in elemental metals by just over 25% of their mean size on average, with every clear sign right, which narrowly fails a mark that was set beforehand. It was worst in iron and for both vacancies that were checked, whose contractions came out about twice the measured ones. No compound was checked. The series' departures from straight lines depend on the k-mesh, and are unsure."], "members": [{"member": "bcc Fe", "RPBE": 5.0, "PBEsol": 2.1}, {"member": "bcc Mo", "PBEsol": -1.5, "r²SCAN": -1.7, "RPBE": -1.3}, {"member": "bcc Nb", "PBEsol": -3.6, "r²SCAN": -3.9, "RPBE": -3.6}, {"member": "bcc Ta", "PBEsol": -2.7, "r²SCAN": -3.0, "RPBE": -2.8}, {"member": "bcc W", "PBEsol": -1.4, "r²SCAN": -1.4, "RPBE": -1.1}, {"member": "fcc Al", "PBEsol": 1.8, "r²SCAN": 1.8, "RPBE": 2.6}, {"member": "fcc Au", "PBEsol": 1.1, "r²SCAN": 0.6, "RPBE": 0.9}, {"member": "fcc Co", "RPBE": 2.2, "PBEsol": 1.8}, {"member": "fcc Cu", "PBEsol": 3.5, "r²SCAN": 3.7, "RPBE": 3.8}, {"member": "fcc Ir", "PBEsol": 0.3, "r²SCAN": 0.2, "RPBE": 0.5}, {"member": "fcc Ni", "RPBE": 2.2, "PBEsol": 2.2}, {"member": "fcc Pt", "PBEsol": -0.4, "RPBE": -0.3}, {"member": "fcc Rh", "PBEsol": 0.4, "r²SCAN": 0.3, "RPBE": 0.5}, {"member": "hcp Co", "RPBE": 2.2, "PBEsol": 1.8}, {"member": "hcp Ru", "PBEsol": 0.9, "r²SCAN": 0.9, "RPBE": 1.1}, {"member": "hcp Ti", "PBEsol": -4.5, "r²SCAN": -5.0, "RPBE": -4.8}], "agreement": {"margin": 0.7, "PBEsol against RPBE": {"on_each_member's_sign": {"agree": 13, "disagree": 0, "too_close_to_tell": 3}, "on_each_pair's_order": {"agree": 98, "disagree": 1, "too_close_to_tell": 21}, "mean_difference": -0.331, "mean_absolute_difference_as_percent_of_the_mean_size": 18.6, "mean_absolute_difference_in_changes_between_members_as_percent_of_their_mean_size": 19.8}, "r²SCAN against RPBE": {"on_each_member's_sign": {"agree": 8, "disagree": 0, "too_close_to_tell": 3}, "on_each_pair's_order": {"agree": 48, "disagree": 0, "too_close_to_tell": 7}, "mean_difference": -0.3, "mean_absolute_difference_as_percent_of_the_mean_size": 14.3, "mean_absolute_difference_in_changes_between_members_as_percent_of_their_mean_size": 5.7}}}]}